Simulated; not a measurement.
{"formula": "ZrFeBC", "space_group": "P4/nmm", "property": "orbital make-up of the electronic states", "method": {"name": "r²SCAN, with Löwdin's projections of the states", "program": "our DFT code", "known_error": "In our tests on 61 crystals, our DFT code and VASP agreed within 0.05 eV on a centre and 1 point on a share nine times in ten, but another choice of orbitals often changes a share by 10 to 60% of itself, and typically moves a centre by 0.1 eV, or by 0.3 for an early metal's d and 0.7 for a metal's p."}, "notes": ["Our DFT code projects the states on free atoms' orbitals, made orthogonal by Löwdin's method, and our own script averages over energy, so counts and shares are approximate.", "A shell's centre is the mean energy of the middle 80% of its filled states, over all its element's atoms, and its marks are the means around their 10% and 90% points. Its count includes its share of the bonds, so a formally empty shell has one too.", "Energies are from the Fermi level, and states are counted down to −12 eV, or −17 for Zr 4d, B 2p and C 2p. A shell may have gaps between its marks, so its centre is a mean and needn't be a level. Weight in a distant band can pull a mark far out, and the centre too.", "Densities of states are of both spins, and are converged to about 5%, except beside narrow peaks and in dips. Those at the Fermi level are averaged over about 0.1 eV, so beside a steep edge they take in its tail.", "The rest of the states lies in shells that aren't named, such as most elements' outer s, or in no orbital, as between the atoms. Most metals' empty p shells aren't projected on, so their neighbours' counts and shares take in part of that weight.", "The remaining notes are on the crystal's structure and ground state.", "r²SCAN puts the magnetic metals Cr, Fe and Co too low in energy beside many of their compounds, so one that has been made can seem unstable, most of all where that element is among its competing phases.", "r²SCAN can give a metal moments that are too large, or that the real one lacks, and can choose the wrong order."], "structure": {"origin_choice": 2, "cell": {"a": 3.357, "c": 7.687}, "sites": [["Zr", "2c", 0.25, 0.25, 0.3438], ["Fe", "2a", 0.75, 0.25, 0], ["B", "2c", 0.25, 0.25, 0.8309], ["C", "2c", 0.25, 0.25, 0.6323]], "relaxed_in": "r²SCAN", "starting_structure": "a calculated one from the Alexandria database"}, "values": {"filled_shells": {"Zr 4d": {"electrons_per_atom": 2.7, "centre_eV": -3.91, "lower_mark_eV": null, "upper_mark_eV": -1.1}, "Fe 3d": {"electrons_per_atom": 6.8, "centre_eV": -2.58, "lower_mark_eV": -5.1, "upper_mark_eV": -0.9}, "B 2p": {"electrons_per_atom": 2.7, "centre_eV": -4.68, "lower_mark_eV": null, "upper_mark_eV": -1.5}, "C 2p": {"electrons_per_atom": 3.3, "centre_eV": -4.08, "lower_mark_eV": -6.9, "upper_mark_eV": -1.4}}, "states_at_the_fermi_level_per_eV_per_atom": 0.23, "mean_states_per_eV_per_atom_in_ranges_from_the_fermi_level": {"−1.5 to 0 eV": 0.46, "−0.3 to 0 eV": 0.23, "0 to 0.3 eV": 0.32, "0 to 1.5 eV": 0.45}, "shares_at_the_fermi_level_percent": {"Fe 3d": 45, "Zr 4d": 24, "C 2p": 13, "B 2p": 13, "the rest": 6}, "states_at_the_fermi_level_per_eV_per_atom_of_its_element": {"Zr 4d": 0.22, "Fe 3d": 0.42, "B 2p": 0.12, "C 2p": 0.12}}, "ground_state": {"method": "r²SCAN", "program": "our DFT code", "energy_above_hull_meV_per_atom": 90, "magnetic_order": "antiferromagnetic"}, "notes_on_the_results": {"notes": ["Part of Zr 4d lies far down, among the s bands, which pull its lower mark down to −9.6 eV, so that isn't given as a value.", "Part of B 2p lies far down, among the s bands, which pull its lower mark down to −9.5 eV, so that isn't given as a value.", "Within 1.5 eV of the Fermi level the density of states, per eV and atom and averaged over about 0.1 eV, is highest (0.70) at −1.40 eV. Within 1.5 eV of the Fermi level it is lowest (0.21) at −0.30 eV."]}, "run_times": {"this_property": ["Our DFT code, r²SCAN single point with density of states (16 atoms, 363 k-points, 2,000-point k-mesh for the density of states, spin-polarised): 36 s on 16 vCPUs (Intel Xeon)."]}}